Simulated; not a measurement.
{"formula": "CsKGeS3", "space_group": "C2/m", "property": "orbital make-up of the electronic states", "method": {"name": "r²SCAN+rVV10, with Löwdin's projections of the states", "program": "our DFT code", "known_error": "In our tests on 61 crystals, our DFT code and VASP agreed within 0.05 eV on a centre and 1 point on a share nine times in ten, but another choice of orbitals often changes a share by 10 to 60% of itself, and typically moves a centre by 0.1 eV, or by 0.3 for an early metal's d and 0.7 for a metal's p."}, "notes": ["Our DFT code projects the states on free atoms' orbitals, made orthogonal by Löwdin's method, and our own script averages over energy, so counts and shares are approximate.", "A shell's centre is the mean energy of the middle 80% of its filled states, over all its element's atoms, and its marks are the means around their 10% and 90% points. Its count includes its share of the bonds, so a formally empty shell has one too.", "Energies are from the valence-band top, and states are counted down to −17 eV. A shell may have gaps between its marks, so its centre is a mean and needn't be a level. Weight in a distant band can pull a mark far out, and the centre too.", "The shares of the highest filled and the lowest empty state are means over any states that are degenerate with them. Those within 0.3 eV can differ, since a flatter band nearby can outweigh that state.", "The rest of the states lies in shells that aren't named, such as most elements' outer s, or in no orbital, as between the atoms. Most metals' empty p shells aren't projected on, so their neighbours' counts and shares take in part of that weight.", "The empty d shell of Cs isn't projected on, so the other atoms' shares take in part of that weight.", "These states are calculated without spin–orbit coupling, which would split Cs 5p.", "The remaining notes are on the crystal's structure and ground state.", "The gap in r²SCAN+rVV10 is typically 20 to 30% too narrow, by our tests."], "structure": {"cell": {"a": 13.515, "b": 6.918, "c": 9.805, "beta": 127.63}, "sites": [["Cs", "4i", 0.1979, 0, 0.8195], ["K", "4i", 0.4192, 0, 0.6405], ["Ge", "4i", 0.1253, 0, 0.1913], ["S", "4g", 0, 0.2423, 0], ["S", "4i", 0.123, 0, 0.4088], ["S", "4i", 0.3072, 0, 0.2489]], "relaxed_in": "r²SCAN+rVV10", "starting_structure": "a calculated one, made by putting other elements into a structure from the Materials Project or the Crystallography Open Database and relaxing it with the learned potential PET-OMat"}, "values": {"filled_shells": {"Cs 5p": {"electrons_per_atom": 6.0, "centre_eV": -7.29, "lower_mark_eV": -7.5, "upper_mark_eV": -6.9}, "K 3p": {"electrons_per_atom": 6.0, "centre_eV": -12.72, "lower_mark_eV": -12.9, "upper_mark_eV": -12.4}, "Ge 4s": {"electrons_per_atom": 1.2, "centre_eV": -9.5, "lower_mark_eV": -14.0, "upper_mark_eV": -6.0}, "Ge 4p": {"electrons_per_atom": 2.2, "centre_eV": null, "lower_mark_eV": null, "upper_mark_eV": -2.3}, "S 3p": {"electrons_per_atom": 4.9, "centre_eV": -1.4, "lower_mark_eV": -4.6, "upper_mark_eV": -0.2}}, "shares_within_0.3_eV_of_the_valence_band_top_percent": {"S 3p": 97, "the rest": 3}, "shares_within_0.3_eV_of_the_conduction_band_bottom_percent": {"S 3p": 42, "Ge 4s": 29, "Ge 4p": 11, "the rest": 18}, "shares_of_the_highest_filled_state_percent": {"S 3p": 98, "the rest": 2}, "shares_of_the_lowest_empty_state_percent": {"S 3p": 37, "Ge 4s": 28, "Ge 4p": 12, "the rest": 23}}, "ground_state": {"method": "r²SCAN+rVV10", "program": "our DFT code", "energy_above_hull_meV_per_atom": 0, "magnetic_order": "none"}, "notes_on_the_results": {"notes": ["Part of Ge 4p lies far down, among the s bands, which pull its lower mark down to −12.1 eV, and can pull its centre too, which comes out at −5.72 eV, so neither is given as a value.", "The highest energy at which Cs 5p holds most of the states is −7.08 eV, and the next band begins 0.10 eV above that. The highest energy at which K 3p holds most of the states is −12.63 eV, and the next band begins 0.25 eV above that."]}, "run_times": {"this_property": ["Our DFT code, r²SCAN+rVV10 single point with density of states (12 atoms, 5×5×5 k-mesh, 10×10×10 k-mesh for the density of states): 74 s on 16 vCPUs (Intel Xeon)."]}}